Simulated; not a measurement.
{"material": "Mo₀.₅W₀.₅Te₂ on WSe₂", "family": "stacked monolayers of transition-metal dichalcogenides", "design": {"first": "WSe2", "second": "Mo0.5W0.5Te2"}, "what": "The band offsets of one monolayer on another. The barrier for an electron is the second sheet's conduction edge less the first's, and for a hole the first's valence edge less the second's. Where a sheet's two faces are of different elements, the one named last faces the other sheet. A polar sheet's free structure may be given either way up. No sheet's stability was tested. Structures are Cartesian, in Å.", "method": "Each free sheet is relaxed in r²SCAN+rVV10 within its structure type, after a rough relaxation in PBEsol. Its band edges against the vacuum are HSE06's, with r²SCAN's shift by spin–orbit coupling. A slightly strained common cell, relaxed in r²SCAN+rVV10, adds the dipole that joining makes. It stands for a twisted or incommensurate stack, on which the spacing and binding depend. The sheets' mixing of states and screening of each other are left out, as are excitons, and an alloy is one ordered cell. All is in VASP, without spin polarisation.", "check_against_measurements": {"summary": "Five measured barriers for electrons, all between dichalcogenides of Mo, W or Pt, were missed by 0.07 eV on average, and the difference between two that share a sheet by 0.13 eV, against 0.29 for predicting no change. Three are differences of excitons' energies that neglect their binding, so are probably too small (Baranowski 2017, Catanzaro 2023, Zhao 2024), one is converted from a valence offset (Li 2021, with Goryca 2019's gaps), and the only one from tunnelling spectra was missed by 0.26 eV (Zhang 2025). No polar sheet, no sheet of Zr, Hf or Pd, and no gap or binding energy was checked.", "properties": {"barrier for electrons": {"bar": "missed, with only five measured junctions and four independent changes, where it asks for six of each (their error in a change was 0.13 eV, against 0.29 for predicting none)", "least_change_taken_as_resolved": "0.3 eV"}}, "failed": {"barrier for holes": "an error in a change of 1.12 eV, against a bar of 0.35 and 1.07 for predicting no change, mostly through three doubtful measurements among nine"}}, "warnings": ["The telluride alloy is in its prismatic form. Grown crystals with over about 8% of W are distorted semimetals instead (Rhodes et al., arXiv:1610.02480)."], "caution": "Some of these results are doubtful; see the notes after them.", "first": {"name": "WSe2", "formula": "WSe2", "structure_type": "trigonal prisms, like MoS₂", "edges_against_the_facing_vacuum_eV": {"r2SCAN": {"valence": -5.308, "conduction": -3.622}, "HSE06": {"valence": -5.493, "conduction": -3.472}, "HSE06_with_spin_orbit_shift": {"valence": -5.248, "conduction": -3.527}}, "edges_in_this_cell's_zone": ["K", "K"], "gap_eV": 1.72, "least_direct_gap_eV": 1.72, "vacuum_rise_from_far_to_facing_side_eV": -0.0, "before_relaxing": {"symbols": ["Se", "W", "Se"], "cell": [[3.3667, 0.0, 0.0], [-1.68335, 2.915648, 0.0], [0.0, 0.0, 17.362545]], "positions": [[-0.0, 1.943765, 7.0], [0.0, 0.0, 8.681272], [-0.0, 1.943765, 10.362545]]}, "relaxed": {"symbols": ["Se", "W", "Se"], "cell": [[3.304491, 0.0, 0.0], [-1.652245, 2.861773, 0.0], [0.0, 0.0, 17.333978]], "positions": [[-0.0, 1.907849, 7.0], [-0.0, 0.0, 8.666989], [-0.0, 1.907849, 10.333978]]}}, "second": {"name": "Mo0.5W0.5Te2", "formula": "MoWTe4", "structure_type": "trigonal prisms, with the metals ordered in a 2×2 cell", "edges_against_the_facing_vacuum_eV": {"r2SCAN": {"valence": -4.936, "conduction": -3.776}, "HSE06": {"valence": -5.115, "conduction": -3.632}, "HSE06_with_spin_orbit_shift": {"valence": -4.917, "conduction": -3.631}}, "edges_in_this_cell's_zone": ["K", "K"], "gap_eV": 1.286, "least_direct_gap_eV": 1.286, "vacuum_rise_from_far_to_facing_side_eV": 0.0, "before_relaxing": {"symbols": ["Te", "Mo", "Te", "Te", "Mo", "Te", "Te", "W", "Te", "Te", "W", "Te"], "cell": [[7.1788, 0.0, 0.0], [-3.5894, 6.217023, 0.0], [0.0, 0.0, 17.58497]], "positions": [[0.0, 2.072341, 7.0], [0.0, 0.0, 8.792485], [0.0, 2.072341, 10.58497], [-1.7947, 5.180853, 7.0], [-1.7947, 3.108512, 8.792485], [-1.7947, 5.180853, 10.58497], [3.5894, 2.072341, 7.0], [3.5894, 0.0, 8.792485], [3.5894, 2.072341, 10.58497], [1.7947, 5.180853, 7.0], [1.7947, 3.108512, 8.792485], [1.7947, 5.180853, 10.58497]]}, "relaxed": {"symbols": ["Te", "Mo", "Te", "Te", "Mo", "Te", "Te", "W", "Te", "Te", "W", "Te"], "cell": [[7.086138, -5.8e-05, 0.0], [-3.543119, 6.136863, 0.0], [0.0, 0.0, 17.595592]], "positions": [[-0.000896, 2.045103, 7.0], [0.002971, 0.001715, 8.797796], [-0.000896, 2.045103, 10.595592], [-1.772456, 5.113535, 7.0], [-1.768588, 3.070147, 8.797796], [-1.772456, 5.113535, 10.595592], [3.544124, 2.046201, 7.002349], [-0.003405, 6.134897, 8.797796], [3.544124, 2.046201, 10.593243], [1.772564, 5.114632, 7.002349], [1.768154, 3.066465, 8.797796], [1.772564, 5.114632, 10.593243]]}}, "alignment": "type I, with both carriers lowest in Mo₀.₅W₀.₅Te₂", "barriers_from_first_into_second_eV": {"electron": -0.151, "hole": -0.284}, "stack": {"principal_strains": [[0.0152, 0.0152], [-0.0145, -0.0145]], "spacing_A": 3.732, "rigid_binding_meV_per_A2": 17.37, "rise_of_second_sheet_by_the_dipole_eV": -0.047, "before_relaxing": {"symbols": ["Se", "W", "Se", "Se", "W", "Se", "Se", "W", "Se", "Se", "W", "Se", "Se", "W", "Se", "Se", "W", "Se", "Se", "W", "Se", "Se", "W", "Se", "Se", "W", "Se", "Se", "W", "Se", "Se", "W", "Se", "Se", "W", "Se", "Se", "W", "Se", "Te", "Mo", "Te", "Te", "Mo", "Te", "Te", "W", "Te", "Te", "W", "Te", "Te", "Mo", "Te", "Te", "Mo", "Te", "Te", "W", "Te", "Te", "W", "Te", "Te", "Mo", "Te", "Te", "Mo", "Te", "Te", "W", "Te", "Te", "W", "Te"], "cell": [[12.095334, 0.0, 0.0], [6.047668, 10.474969, 0.0], [0.0, 0.0, 24.35857]], "positions": [[10.699719, 8.326258, 7.0], [9.304104, 9.669202, 8.666989], [10.699719, 8.326258, 10.333978], [13.956155, 7.520491, 7.0], [12.56054, 8.863435, 8.666989], [13.956155, 7.520491, 10.333978], [5.117258, 6.714724, 7.0], [15.816976, 8.057669, 8.666989], [5.117258, 6.714724, 10.333978], [8.373694, 5.908957, 7.0], [6.978078, 7.251902, 8.666989], [8.373694, 5.908957, 10.333978], [11.630129, 5.10319, 7.0], [10.234514, 6.446135, 8.666989], [11.630129, 5.10319, 10.333978], [2.791232, 4.297423, 7.0], [13.49095, 5.640368, 8.666989], [2.791232, 4.297423, 10.333978], [6.047668, 3.491656, 7.0], [4.652052, 4.834601, 8.666989], [6.047668, 3.491656, 10.333978], [9.304104, 2.68589, 7.0], [7.908488, 4.028834, 8.666989], [9.304104, 2.68589, 10.333978], [12.56054, 1.880123, 7.0], [11.164924, 3.223067, 8.666989], [12.56054, 1.880123, 10.333978], [3.721642, 1.074356, 7.0], [2.326026, 2.417301, 8.666989], [3.721642, 1.074356, 10.333978], [6.978078, 0.268589, 7.0], [5.582462, 1.611534, 8.666989], [6.978078, 0.268589, 10.333978], [16.282181, 9.937791, 7.0], [8.838898, 0.805767, 8.666989], [16.282181, 9.937791, 10.333978], [7.443283, 9.132024, 7.0], [0.0, 0.0, 8.666989], [7.443283, 9.132024, 10.333978], [11.398391, 5.407485, 17.35857], [12.401954, 7.153313, 15.560774], [11.398391, 5.407485, 13.762978], [11.398391, 1.915828, 17.35857], [12.401953, 3.661656, 15.560774], [11.398391, 1.915828, 13.762978], [8.372337, 7.153313, 17.356221], [9.385318, 1.915828, 15.560774], [8.372337, 7.153313, 13.765327], [8.372337, 3.661657, 17.356221], [9.385319, 5.407485, 15.560774], [8.372337, 3.661657, 13.765327], [5.350723, 1.915829, 17.35857], [6.354286, 3.661657, 15.560774], [5.350723, 1.915829, 13.762978], [11.398391, 8.899141, 17.35857], [6.354286, 0.17, 15.560774], [11.398391, 8.899141, 13.762978], [14.420004, 3.661656, 17.356221], [9.385319, 8.899141, 15.560774], [14.420004, 3.661656, 13.765327], [2.32467, 0.17, 17.356221], [3.337652, 1.915828, 15.560774], [2.32467, 0.17, 13.765327], [5.350724, 8.899142, 17.35857], [12.401953, 0.17, 15.560774], [5.350724, 8.899142, 13.762978], [5.350724, 5.407484, 17.35857], [6.354286, 7.153313, 15.560774], [5.350724, 5.407484, 13.762978], [8.372336, 0.17, 17.356221], [3.337652, 5.407485, 15.560774], [8.372336, 0.17, 13.765327], [14.420004, 7.153313, 17.356221], [15.432986, 8.899141, 15.560774], [14.420004, 7.153313, 13.765327]]}, "relaxed": {"symbols": ["Se", "W", "Se", "Se", "W", "Se", "Se", "W", "Se", "Se", "W", "Se", "Se", "W", "Se", "Se", "W", "Se", "Se", "W", "Se", "Se", "W", "Se", "Se", "W", "Se", "Se", "W", "Se", "Se", "W", "Se", "Se", "W", "Se", "Se", "W", "Se", "Te", "Mo", "Te", "Te", "Mo", "Te", "Te", "W", "Te", "Te", "W", "Te", "Te", "Mo", "Te", "Te", "Mo", "Te", "Te", "W", "Te", "Te", "W", "Te", "Te", "Mo", "Te", "Te", "Mo", "Te", "Te", "W", "Te", "Te", "W", "Te"], "cell": [[12.095334, 0.0, 0.0], [6.047668, 10.474969, 0.0], [0.0, 0.0, 24.66444]], "positions": [[10.699045, 8.326999, 7.000522], [9.302454, 9.669275, 8.65043], [10.696549, 8.324899, 10.296282], [13.957048, 7.520608, 7.000231], [12.559367, 8.864178, 8.648562], [13.954169, 7.522788, 10.293633], [5.117332, 6.715212, 7.000667], [15.817155, 8.059305, 8.649607], [5.116755, 6.716591, 10.3005], [8.373169, 5.908945, 7.000418], [6.977771, 7.252315, 8.650837], [8.373912, 5.905076, 10.299894], [11.629771, 5.102289, 7.000013], [10.233782, 6.445398, 8.648236], [11.631283, 5.100014, 10.292004], [2.79164, 4.297047, 7.0], [13.491378, 5.640394, 8.647266], [2.79433, 4.300445, 10.29624], [6.047744, 3.491715, 7.00019], [4.65334, 4.835968, 8.64941], [6.048925, 3.492099, 10.30339], [9.304515, 2.685623, 7.000761], [7.909158, 4.027673, 8.649948], [9.305287, 2.683532, 10.301501], [12.560836, 1.879804, 7.00019], [11.16629, 3.221086, 8.648696], [12.563869, 1.880393, 10.298913], [3.721308, 1.074128, 7.000864], [2.32678, 2.416982, 8.649631], [3.722532, 1.075441, 10.302198], [6.978223, 0.269033, 7.000579], [5.581947, 1.612061, 8.650242], [6.975128, 0.269532, 10.301656], [16.282308, 9.937972, 7.000483], [8.839001, 0.805597, 8.650351], [16.280411, 9.939225, 10.301328], [7.442996, 9.131912, 7.000519], [0.000117, -0.000254, 8.65052], [7.442976, 9.131148, 10.301663], [11.400129, 5.407534, 17.66444], [12.402343, 7.154049, 15.849165], [11.398076, 5.40958, 14.036012], [11.399809, 1.91578, 17.663977], [12.400984, 3.661158, 15.848765], [11.396206, 1.916671, 14.029441], [8.37052, 7.153496, 17.661747], [9.384862, 1.917107, 15.847116], [8.371, 7.155513, 14.0314], [8.370483, 3.661681, 17.66178], [9.384069, 5.408299, 15.84851], [8.368259, 3.663212, 14.029815], [5.352078, 1.915757, 17.663941], [6.353719, 3.661152, 15.847849], [5.353195, 1.915358, 14.026061], [11.39977, 8.89902, 17.664219], [6.355068, 0.170638, 15.847999], [11.403733, 8.901957, 14.031363], [2.322766, 3.661501, 17.661972], [9.386092, 8.899435, 15.84651], [2.321253, 3.658513, 14.034689], [2.32317, 0.16984, 17.661364], [3.338266, 1.915281, 15.847069], [2.323234, 0.17051, 14.030316], [5.352138, 8.89908, 17.663977], [0.306104, 0.169808, 15.846685], [5.352951, 8.897731, 14.02767], [5.352438, 5.407553, 17.664121], [6.353783, 7.153146, 15.846929], [5.352275, 5.403919, 14.028487], [8.37101, 0.169933, 17.66147], [3.338184, 5.406112, 15.848699], [8.37214, 0.170826, 14.03029], [14.41832, 7.153394, 17.662047], [15.434396, 8.899289, 15.846863], [14.420981, 7.151016, 14.036345]]}}, "notes_on_the_results": {"warnings": ["One barrier is too near zero for this method to settle the type of alignment."]}, "run_times": ["r²SCAN+rVV10 relaxation of a free sheet in VASP, on 10×10 k-points (3 atoms): 314 s on 16 vCPUs (Intel Xeon).", "r²SCAN and HSE06 bands of a free sheet in VASP, on 18×18 k-points (3 atoms): 209 s on 16 vCPUs (Intel Xeon).", "r²SCAN bands of a free sheet with spin–orbit coupling in VASP, on 36×36 k-points (3 atoms): 575 s on 16 vCPUs (AMD EPYC).", "r²SCAN+rVV10 relaxation of a free sheet in VASP, on 5×5 k-points (12 atoms): 1,898 s on 16 vCPUs (Intel Xeon).", "r²SCAN and HSE06 bands of a free sheet in VASP, on 6×6 k-points (12 atoms): 557 s on 60 vCPUs (Intel Xeon).", "r²SCAN bands of a free sheet with spin–orbit coupling in VASP, on 6×6 k-points (12 atoms): 683 s on 60 vCPUs (Intel Xeon).", "r²SCAN+rVV10 search for the stack's spacing in VASP, on 2×2 k-points (75 atoms): 1,598 s on 60 vCPUs (AMD EPYC).", "r²SCAN+rVV10 relaxation of the stack in VASP, on 2×2 k-points (75 atoms): 909 s on 60 vCPUs (AMD EPYC).", "r²SCAN+rVV10 energy and dipole of the stack in VASP, on 2×2 k-points (75 atoms): 1,190 s on 60 vCPUs (AMD EPYC).", "r²SCAN+rVV10 energy and dipole of the stack's lower sheet in VASP, on 2×2 k-points (39 atoms): 255 s on 60 vCPUs (Intel Xeon).", "r²SCAN+rVV10 energy and dipole of the stack's upper sheet in VASP, on 2×2 k-points (36 atoms): 311 s on 60 vCPUs (AMD EPYC)."]}